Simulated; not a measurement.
{"formula": "MgNiRhSb", "space_group": "F-43m", "property": "relaxed structure and formation energy", "method": {"name": "r²SCAN", "program": "dft", "known_error": "On compounds other than oxides and halides in our tests, it missed measured formation enthalpies by 0.06 eV per atom and volumes by 1.6% on average. Its competing phases and elements may have used any of our builds. Put on one zero, their energies agreed within 0.13 meV per atom in nine of ten, but about one magnetic run in fifty ended in another state."}, "notes": ["A learned potential took the relaxation's first steps, and DFT finished it. No distortion of lower symmetry was looked for, except any that an order of spins or orbitals brings, so the crystal may be unstable against one.", "The values with spin–orbit coupling rest on a further run, with no atom moved. All the others leave it out.", "The hull is built from a list of measured and predicted phases of these elements, in the same method. Most of those were relaxed by a learned potential and then loosely by DFT, which in a few left the potential's cell as it was.", "In our tests the cohesive energies of 22 transition metals missed by 0.4 eV per atom on average, and a compound carries its elements' errors in proportion.", "The states at the Fermi level are averaged over about 0.1 eV.", "Our list of phases has no other structure of this formula, so none was compared."], "structure": {"cell": {"a": 6.226}, "sites": [["Mg", "4a", 0, 0, 0], ["Ni", "4c", 0.25, 0.25, 0.25], ["Rh", "4d", 0.75, 0.75, 0.75], ["Sb", "4b", 0.5, 0.5, 0.5]], "relaxed_in": "r²SCAN", "before_relaxation": {"source": "a calculated one from the Open Quantum Materials Database", "space_group": "F-43m", "cell": {"a": 6.285}, "sites": [["Mg", "4a", 0, 0, 0], ["Ni", "4c", 0.25, 0.25, 0.25], ["Rh", "4d", 0.75, 0.75, 0.75], ["Sb", "4b", 0.5, 0.5, 0.5]]}}, "values": {"formation_energy_eV_per_atom": -0.34, "energy_above_hull_meV_per_atom": 143, "cohesive_energy_eV_per_atom": 3.93, "band_gap_eV": 0.0, "states_at_fermi_level_per_eV_per_atom": 0.6, "unenhanced_sommerfeld_coefficient_mJ_per_K2_per_mol_of_atoms": 1.42, "density_g_per_cm3": 8.47, "volume_Å3_per_atom": 15.08, "magnetic_order": "none", "formation_energy_with_spin_orbit_eV_per_atom": -0.334, "band_gap_with_spin_orbit_eV": 0.0, "states_at_fermi_level_with_spin_orbit_per_eV_per_atom": 0.61, "dimensions_of_bonding": 3, "is_polar": false, "nearest_neighbours_Å": {"Mg–Ni": 2.7, "Mg–Rh": 2.7, "Ni–Sb": 2.7}, "neighbours": {"Mg": "4 Ni at 2.70 Å, 4 Rh at 2.70 Å and 6 Sb at 3.11 Å", "Ni": "4 Mg at 2.70 Å, 4 Sb at 2.70 Å and 6 Rh at 3.11 Å", "Rh": "4 Mg at 2.70 Å, 4 Sb at 2.70 Å and 6 Ni at 3.11 Å", "Sb": "4 Ni at 2.70 Å, 4 Rh at 2.70 Å and 6 Mg at 3.11 Å"}, "lowest_mixture_of_other_formulas": [{"formula": "Mg2Rh3Sb2", "space_group": "R3m", "share_of_atoms": 0.583, "formation_energy_eV_per_atom": -0.64, "structure_is_by_analogy": true}, {"formula": "MgNiSb", "space_group": "F-43m", "share_of_atoms": 0.25, "formation_energy_eV_per_atom": -0.439, "structure_is_from": "the Materials Project"}, {"formula": "Ni", "share_of_atoms": 0.167}], "energy_above_that_mixture_meV_per_atom": 143}, "notes_on_the_results": {"notes": ["The formation energy is relative to hcp Mg, ferromagnetic fcc Ni, fcc Rh and rhombohedral Sb.", "No lower state came from starting with parallel or opposed spins."]}, "run_times": {"relaxation_and_ground_state": ["The learned potential PET-OMat, first guess at the structure, which DFT may not use (4 atoms): 7 s on 4 vCPUs (Intel Xeon).", "r²SCAN single point, 7 runs: from 7 s (4 atoms, 8×8×8 k-mesh, light settings) to 23 s (8 atoms, 256 k-points, spin-polarised, light settings) on 4 vCPUs (Intel Xeon), summing to 91 s.", "r²SCAN relaxation, 2 runs (4 atoms, 4 steps): 14 s (9×9×9 k-mesh) and 32 s (15×15×15 k-mesh) on 4 vCPUs (Intel Xeon).", "r²SCAN single point with band energies (4 atoms, 9×9×9 k-mesh, bands at 132 k-points): 17 s on 4 vCPUs (Intel Xeon).", "r²SCAN single point with density of states (4 atoms, 13×13×13 k-mesh): 16 s on 4 vCPUs (Intel Xeon).", "r²SCAN+SOC single point with density of states (4 atoms, 13×13×13 k-mesh): 7 s on 16 vCPUs (AMD EPYC).", "Together these used 14 vCPU-minutes."]}}